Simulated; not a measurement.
{"formula": "Ti3MnRu2Al3", "space_group": "P-62m", "property": "relaxed structure and formation energy", "method": {"name": "r²SCAN", "program": "dft", "known_error": "On alloys and other crystals with few anions or none in our tests, it missed measured formation enthalpies by 0.05 eV per atom and volumes by 1.5% on average. Its competing phases and elements may have used any of our builds. Put on one zero, their energies agreed within 0.13 meV per atom in nine of ten, but about one magnetic run in fifty ended in another state."}, "notes": ["A learned potential took the relaxation's first steps, and DFT finished it. No distortion of lower symmetry was looked for, except any that an order of spins or orbitals brings, so the crystal may be unstable against one.", "The hull is built from a list of measured and predicted phases of these elements, in the same method. Most of those were relaxed by a learned potential and then loosely by DFT, which in a few left the potential's cell as it was.", "In our tests the cohesive energies of 22 transition metals missed by 0.4 eV per atom on average, and a compound carries its elements' errors in proportion.", "The states at the Fermi level are averaged over about 0.1 eV.", "Our list of phases has no other structure of this formula, so none was compared."], "structure": {"cell": {"a": 7.094, "c": 3.004}, "sites": [["Ti", "3f", 0.2702, 0, 0], ["Mn", "1b", 0, 0, 0.5], ["Ru", "2c", "1/3", "2/3", 0], ["Al", "3g", 0.6221, 0, 0.5]], "relaxed_in": "r²SCAN", "before_relaxation": {"source": "a calculated one from the Alexandria database", "space_group": "P-62m", "cell": {"a": 7.132, "c": 3.019}, "sites": [["Ti", "3f", 0.2701, 0, 0], ["Mn", "1b", 0, 0, 0.5], ["Ru", "2c", "1/3", "2/3", 0], ["Al", "3g", 0.6218, 0, 0.5]]}}, "values": {"formation_energy_eV_per_atom": -0.497, "energy_above_hull_meV_per_atom": 128, "cohesive_energy_eV_per_atom": 5.01, "band_gap_eV": 0.0, "states_at_fermi_level_per_eV_per_atom": 0.45, "unenhanced_sommerfeld_coefficient_mJ_per_K2_per_mol_of_atoms": 1.06, "density_g_per_cm3": 6.11, "volume_Å3_per_atom": 14.55, "magnetic_order": "none", "dimensions_of_bonding": 3, "is_polar": false, "nearest_neighbours_Å": {"Ti–Mn": 2.44, "Ti–Ru": 2.62, "Mn–Al": 2.68}, "neighbours": {"Ti": "2 Mn at 2.44 Å, 2 Ru at 2.62 Å, 6 Al (4 at 2.82 and 2 at 2.91 Å) and 2 Ti at 3.00 Å", "Mn": "6 Ti at 2.44 Å, 3 Al at 2.68 Å and 2 Mn at 3.00 Å", "Ru": "3 Ti at 2.62 Å, 6 Al at 2.68 Å and 2 Ru at 3.00 Å", "Al": "1 Mn at 2.68 Å, 4 Ru at 2.68 Å, 6 Ti (4 at 2.82 and 2 at 2.91 Å) and 2 Al at 3.00 Å"}, "lowest_mixture_of_other_formulas": [{"formula": "TiRu2Al2", "space_group": "I4/mmm", "share_of_atoms": 0.556, "formation_energy_eV_per_atom": -0.831, "structure_is_from": "our own calculations"}, {"formula": "Ti2MnAl", "space_group": "F-43m", "share_of_atoms": 0.444, "formation_energy_eV_per_atom": -0.368, "structure_is_from": "the Materials Project"}], "energy_above_that_mixture_meV_per_atom": 128}, "notes_on_the_results": {"notes": ["The formation energy is relative to ω-Ti (lower in r²SCAN than its usual form), antiferromagnetic δ-Mn (lower in r²SCAN than its usual form), hcp Ru and fcc Al.", "No lower state came from starting with parallel or opposed spins."]}, "run_times": {"relaxation_and_ground_state": ["The learned potential PET-OMat, first guess at the structure, which DFT may not use (9 atoms): 9 s on 4 vCPUs (AMD EPYC).", "r²SCAN single point, 15 runs (9 atoms): from 10 s (468 k-points, light settings) to 42 s (648 k-points, spin-polarised, light settings) on 4 vCPUs (AMD EPYC), summing to 5.0 min.", "r²SCAN single point, 16 runs (spin-polarised, light settings): from 8 s (9 atoms, 468 k-points) to 2.1 min (36 atoms, 192 k-points) on 16 vCPUs, summing to 11 min.", "r²SCAN relaxation (9 atoms, 324 k-points, 5 steps): 23 s on 4 vCPUs (AMD EPYC).", "r²SCAN single point with band energies (9 atoms, 468 k-points, bands at 176 k-points): 16 s on 16 vCPUs (Intel Xeon).", "Together these used 3.4 vCPU-hours."]}}